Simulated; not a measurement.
{"series": "The ions of Co(SiH3)(CO)ₙ, in the gas", "what_changes": "the number of CO ligands, n", "about": "These values are gathered from the members' own records, and the series may have further members that aren't given here. A pair of members is compared in the methods that have both. The methods disagree on it if two put it in opposite orders, each by more than any stated margin, and it's otherwise too close to tell if one is within that margin. Signs are counted likewise. A percentage is null where the mean size is within the margin. Agreement between methods doesn't show that they're right.", "quantities": [{"quantity": "the vertical ionisation energy, in eV", "methods_and_checks": ["Single points in PySCF, in a triple-zeta basis with diffuse functions (quadruple zeta for CCSD(T)), on ωB97X-D3(BJ) structures, with a shared spin–orbit shift and, unless the value is vertical, zero-point energy. A member may never have been made. The check that follows covers only the members that are marked as within it. On 24 measured vertical ionisation energies of transition metals' compounds (d⁰ and d¹⁰ halides and oxides, metallocenes and two carbonyls), ωB97M-V is off by a mean of 0.22 eV (2.3%), which passes the limit of 5% that was set beforehand, as do its trends."], "members": [{"member": "Co(SiH3)", "ωB97M-V": 7.9, "PBE0-D3(BJ)": 7.75, "r²SCAN-D4": 7.92, "B2GP-PLYP-D3(BJ)": 8.1, "CCSD(T)": 7.81}, {"member": "Co(SiH3)(CO)", "note": "In ωB97M-V, Co(SiH3)(CO)⁺ at the neutral's structure is a mixture of spins (⟨S²⟩ is 1.63, against 0.75 for a pure doublet), and no energy is corrected for that.", "ωB97M-V": 8.64, "PBE0-D3(BJ)": 8.65, "r²SCAN-D4": 8.77, "B2GP-PLYP-D3(BJ)": 8.72, "CCSD(T)": 8.74}, {"member": "Co(SiH3)(CO)2", "note": "The methods disagree on the spin of Co(SiH3)(CO)2: the singlet is lower in r²SCAN-D4 and B2GP-PLYP-D3(BJ), by up to 0.77 eV. The relaxed Co(SiH3)(CO)2 is taken as the triplet in every method. In ωB97M-V, Co(SiH3)(CO)2⁺ at the neutral's structure is a mixture of spins (⟨S²⟩ is 1.46, against 0.75 for a pure doublet), and no energy is corrected for that.", "ωB97M-V": 8.17, "PBE0-D3(BJ)": 8.24, "r²SCAN-D4": 8.35, "B2GP-PLYP-D3(BJ)": 8.28, "CCSD(T)": 8.26}, {"member": "Co(SiH3)(CO)3", "note": "Co(SiH3)(CO)3 has 1 further Co–H contact at a bonding distance (1.79 Å). ωB97M-V is 0.49 eV from CCSD(T) for this value, so the main value is unsure. CCSD(T) is unsure, since its triples move it by 0.67 eV for this value. Its own record has more doubts.", "ωB97M-V": 7.92, "PBE0-D3(BJ)": 8.06, "r²SCAN-D4": 8.43, "B2GP-PLYP-D3(BJ)": 9.61, "CCSD(T)": 8.41}, {"member": "Co(SiH3)(CO)4", "note": "The double hybrid lies 1.35 eV outside the other functionals' range for this value. Either side may be wrong, as where one determinant describes a species badly. In the reference determinant of B2GP-PLYP-D3(BJ), Co(SiH3)(CO)4⁺ at the neutral's structure is a mixture of spins (⟨S²⟩ is 0.93, against 0.75 for a pure doublet), which makes B2GP-PLYP-D3(BJ) less sure.", "ωB97M-V": 8.54, "PBE0-D3(BJ)": 8.69, "r²SCAN-D4": 9.02, "B2GP-PLYP-D3(BJ)": 10.37}], "agreement": {"margin": 0.05, "all methods": {"on_each_member's_sign": {"agree": 5, "disagree": 0}, "on_each_pair's_order": {"agree": 6, "disagree": 3, "too_close_to_tell": 1}}, "PBE0-D3(BJ) against ωB97M-V": {"on_each_member's_sign": {"agree": 5, "disagree": 0}, "on_each_pair's_order": {"agree": 8, "disagree": 0, "too_close_to_tell": 2}, "mean_difference": 0.044, "mean_absolute_difference_as_percent_of_the_mean_size": 1.3, "mean_absolute_difference_in_changes_between_members_as_percent_of_their_mean_size": 34.8}, "r²SCAN-D4 against ωB97M-V": {"on_each_member's_sign": {"agree": 5, "disagree": 0}, "on_each_pair's_order": {"agree": 7, "disagree": 2, "too_close_to_tell": 1}, "mean_difference": 0.264, "mean_absolute_difference_as_percent_of_the_mean_size": 3.2, "mean_absolute_difference_in_changes_between_members_as_percent_of_their_mean_size": 63.3}, "B2GP-PLYP-D3(BJ) against ωB97M-V": {"on_each_member's_sign": {"agree": 5, "disagree": 0}, "on_each_pair's_order": {"agree": 6, "disagree": 3, "too_close_to_tell": 1}, "mean_difference": 0.782, "mean_absolute_difference_as_percent_of_the_mean_size": 9.5, "mean_absolute_difference_in_changes_between_members_as_percent_of_their_mean_size": 241.9}, "CCSD(T) against ωB97M-V": {"on_each_member's_sign": {"agree": 4, "disagree": 0}, "on_each_pair's_order": {"agree": 4, "disagree": 1, "too_close_to_tell": 1}, "mean_difference": 0.147, "mean_absolute_difference_as_percent_of_the_mean_size": 2.4, "mean_absolute_difference_in_changes_between_members_as_percent_of_their_mean_size": 70.9}}}, {"quantity": "the adiabatic ionisation energy, in eV", "methods_and_checks": ["Single points in PySCF, in a triple-zeta basis with diffuse functions (quadruple zeta for CCSD(T)), on ωB97X-D3(BJ) structures, with a shared spin–orbit shift and, unless the value is vertical, zero-point energy. A member may never have been made. Each ion has the lowest form that any start reached. Other isomers weren't searched for, and may lie lower. The check that follows covers only the members that are marked as within it. On 23 measured adiabatic ionisation energies of transition metals' compounds (small oxides, carbonyls, Cp compounds and three monofluorides), ωB97M-V is off by a mean of 0.22 eV (2.9%), which passes the limit of 5% that was set beforehand, as do its trends."], "members": [{"member": "Co(SiH3)", "ωB97M-V": 7.71, "PBE0-D3(BJ)": 7.56, "r²SCAN-D4": 7.75, "B2GP-PLYP-D3(BJ)": 7.87, "CCSD(T)": 7.62}, {"member": "Co(SiH3)(CO)", "note": "Co(SiH3)(CO)⁺ has 1 new Co–H contact at a bonding distance (1.70 Å). So this value isn't comparable with an intact ion's. In ωB97M-V, Co(SiH3)(CO)⁺ is a mixture of spins (⟨S²⟩ is 1.02, against 0.75 for a pure doublet), and no energy is corrected for that.", "ωB97M-V": 7.52, "PBE0-D3(BJ)": 7.6, "r²SCAN-D4": 7.48, "B2GP-PLYP-D3(BJ)": 7.7, "CCSD(T)": 7.42}, {"member": "Co(SiH3)(CO)2", "note": "Co(SiH3)(CO)2⁺ has 1 new Co–H contact at a bonding distance (1.65 Å). So this value isn't comparable with an intact ion's. The methods disagree on the spin of Co(SiH3)(CO)2: the singlet is lower in r²SCAN-D4 and B2GP-PLYP-D3(BJ), by up to 0.77 eV. The relaxed Co(SiH3)(CO)2 is taken as the triplet in every method. In the reference determinant of CCSD(T), Co(SiH3)(CO)2⁺ is a mixture of spins (⟨S²⟩ is 1.10, against 0.75 for a pure doublet), which makes CCSD(T) and B2GP-PLYP-D3(BJ) less sure.", "ωB97M-V": 7.01, "PBE0-D3(BJ)": 7.17, "r²SCAN-D4": 7.13, "B2GP-PLYP-D3(BJ)": 7.13, "CCSD(T)": 6.92}, {"member": "Co(SiH3)(CO)3", "note": "Co(SiH3)(CO)3 has 1 further Co–H contact at a bonding distance (1.79 Å). Co(SiH3)(CO)3⁺ has 1 stretched or broken Co–H bond (3.02 Å). So this value isn't comparable with an intact ion's. ωB97M-V is 0.83 eV from CCSD(T) for this value, so the main value is unsure. CCSD(T) is unsure, since its triples move it by 1.00 eV for this value. Its own record has more doubts.", "ωB97M-V": 7.13, "PBE0-D3(BJ)": 7.35, "r²SCAN-D4": 7.99, "B2GP-PLYP-D3(BJ)": 9.2, "CCSD(T)": 7.96}, {"member": "Co(SiH3)(CO)4", "note": "The double hybrid lies 1.61 eV outside the other functionals' range for this value. Either side may be wrong, as where one determinant describes a species badly. In the reference determinant of B2GP-PLYP-D3(BJ), Co(SiH3)(CO)4⁺ is a mixture of spins (⟨S²⟩ is 1.11, against 0.75 for a pure doublet), which makes B2GP-PLYP-D3(BJ) less sure.", "ωB97M-V": 7.63, "PBE0-D3(BJ)": 7.89, "r²SCAN-D4": 8.41, "B2GP-PLYP-D3(BJ)": 10.02}], "agreement": {"margin": 0.05, "all methods": {"on_each_member's_sign": {"agree": 5, "disagree": 0}, "on_each_pair's_order": {"agree": 6, "disagree": 3, "too_close_to_tell": 1}}, "PBE0-D3(BJ) against ωB97M-V": {"on_each_member's_sign": {"agree": 5, "disagree": 0}, "on_each_pair's_order": {"agree": 8, "disagree": 1, "too_close_to_tell": 1}, "mean_difference": 0.114, "mean_absolute_difference_as_percent_of_the_mean_size": 2.4, "mean_absolute_difference_in_changes_between_members_as_percent_of_their_mean_size": 50.5}, "r²SCAN-D4 against ωB97M-V": {"on_each_member's_sign": {"agree": 5, "disagree": 0}, "on_each_pair's_order": {"agree": 7, "disagree": 3}, "mean_difference": 0.352, "mean_absolute_difference_as_percent_of_the_mean_size": 5.0, "mean_absolute_difference_in_changes_between_members_as_percent_of_their_mean_size": 133.7}, "B2GP-PLYP-D3(BJ) against ωB97M-V": {"on_each_member's_sign": {"agree": 5, "disagree": 0}, "on_each_pair's_order": {"agree": 7, "disagree": 3}, "mean_difference": 0.984, "mean_absolute_difference_as_percent_of_the_mean_size": 13.3, "mean_absolute_difference_in_changes_between_members_as_percent_of_their_mean_size": 339.5}, "CCSD(T) against ωB97M-V": {"on_each_member's_sign": {"agree": 4, "disagree": 0}, "on_each_pair's_order": {"agree": 4, "disagree": 2}, "mean_difference": 0.138, "mean_absolute_difference_as_percent_of_the_mean_size": 3.8, "mean_absolute_difference_in_changes_between_members_as_percent_of_their_mean_size": 112.0}}}, {"quantity": "the adiabatic electron affinity, in eV", "methods_and_checks": ["Single points in PySCF, in a triple-zeta basis with diffuse functions (quadruple zeta for CCSD(T)), on ωB97X-D3(BJ) structures, with a shared spin–orbit shift and, unless the value is vertical, zero-point energy. A member may never have been made. Each ion has the lowest form that any start reached. Other isomers weren't searched for, and may lie lower. The check that follows covers only the members that are marked as within it. On 36 measured adiabatic electron affinities of transition metals' compounds (mostly oxides and carbonyls, with only two halides), ωB97M-V is off by a mean of 0.20 eV (9.8%), which passes the limit of 12% that was set beforehand, as do its trends."], "members": [{"member": "Co(SiH3)", "note": "The methods disagree on the spin of Co(SiH3)⁻: the doublet is lower in B2GP-PLYP-D3(BJ), by up to 0.55 eV. The relaxed Co(SiH3)⁻ is taken as the quartet in every method. The double hybrid lies 0.67 eV outside the other functionals' range for this value. Either side may be wrong, as where one determinant describes a species badly. Its own record has more doubts.", "ωB97M-V": 0.74, "PBE0-D3(BJ)": 0.87, "r²SCAN-D4": 0.96, "B2GP-PLYP-D3(BJ)": 0.07, "CCSD(T)": 0.81}, {"member": "Co(SiH3)(CO)", "note": "ωB97M-V is 0.40 eV from CCSD(T) for this value, so the main value is unsure. In ωB97M-V, Co(SiH3)(CO)⁻ is a mixture of spins (⟨S²⟩ is 0.95, against 0.75 for a pure doublet), and no energy is corrected for that.", "ωB97M-V": 1.38, "PBE0-D3(BJ)": 1.45, "r²SCAN-D4": 1.79, "B2GP-PLYP-D3(BJ)": 0.88, "CCSD(T)": 1.77}, {"member": "Co(SiH3)(CO)2", "note": "The methods disagree on the spin of Co(SiH3)(CO)2: the singlet is lower in r²SCAN-D4 and B2GP-PLYP-D3(BJ), by up to 0.77 eV. The relaxed Co(SiH3)(CO)2 is taken as the triplet in every method. In the reference determinant of CCSD(T), Co(SiH3)(CO)2⁻ is a mixture of spins (⟨S²⟩ is 1.16, against 0.75 for a pure doublet), which makes CCSD(T) and B2GP-PLYP-D3(BJ) less sure.", "ωB97M-V": 1.75, "PBE0-D3(BJ)": 1.9, "r²SCAN-D4": 2.26, "B2GP-PLYP-D3(BJ)": 1.32, "CCSD(T)": 2.08}, {"member": "Co(SiH3)(CO)3", "note": "Co(SiH3)(CO)3 has 1 further Co–H contact at a bonding distance (1.79 Å). Co(SiH3)(CO)3⁻ has 1 stretched or broken Co–H bond (3.23 Å). So this value isn't comparable with an intact ion's. The double hybrid lies 1.46 eV outside the other functionals' range for this value. Either side may be wrong, as where one determinant describes a species badly. In the reference determinant of CCSD(T), Co(SiH3)(CO)3⁻ is a mixture of spins (⟨S²⟩ is 0.97, against 0.75 for a pure doublet), which makes CCSD(T) and B2GP-PLYP-D3(BJ) less sure.", "ωB97M-V": 2.07, "PBE0-D3(BJ)": 2.23, "r²SCAN-D4": 2.35, "B2GP-PLYP-D3(BJ)": 0.61, "CCSD(T)": 1.91}, {"member": "Co(SiH3)(CO)4", "note": "The double hybrid lies 1.48 eV outside the other functionals' range for this value. Either side may be wrong, as where one determinant describes a species badly. In the reference determinant of B2GP-PLYP-D3(BJ), Co(SiH3)(CO)4⁻ is a mixture of spins (⟨S²⟩ is 1.32, against 0.75 for a pure doublet), which makes B2GP-PLYP-D3(BJ) less sure.", "ωB97M-V": 0.79, "PBE0-D3(BJ)": 1.01, "r²SCAN-D4": 1.15, "B2GP-PLYP-D3(BJ)": -0.7}], "agreement": {"margin": 0.05, "all methods": {"on_each_member's_sign": {"agree": 4, "disagree": 1}, "on_each_pair's_order": {"agree": 7, "disagree": 3}}, "PBE0-D3(BJ) against ωB97M-V": {"on_each_member's_sign": {"agree": 5, "disagree": 0}, "on_each_pair's_order": {"agree": 9, "disagree": 0, "too_close_to_tell": 1}, "mean_difference": 0.146, "mean_absolute_difference_as_percent_of_the_mean_size": 10.8, "mean_absolute_difference_in_changes_between_members_as_percent_of_their_mean_size": 9.1}, "r²SCAN-D4 against ωB97M-V": {"on_each_member's_sign": {"agree": 5, "disagree": 0}, "on_each_pair's_order": {"agree": 9, "disagree": 0, "too_close_to_tell": 1}, "mean_difference": 0.356, "mean_absolute_difference_as_percent_of_the_mean_size": 26.4, "mean_absolute_difference_in_changes_between_members_as_percent_of_their_mean_size": 19.6}, "B2GP-PLYP-D3(BJ) against ωB97M-V": {"on_each_member's_sign": {"agree": 4, "disagree": 1}, "on_each_pair's_order": {"agree": 7, "disagree": 2, "too_close_to_tell": 1}, "mean_difference": -0.91, "mean_absolute_difference_as_percent_of_the_mean_size": 67.6, "mean_absolute_difference_in_changes_between_members_as_percent_of_their_mean_size": 85.1}, "CCSD(T) against ωB97M-V": {"on_each_member's_sign": {"agree": 4, "disagree": 0}, "on_each_pair's_order": {"agree": 5, "disagree": 1}, "mean_difference": 0.158, "mean_absolute_difference_as_percent_of_the_mean_size": 16.0, "mean_absolute_difference_in_changes_between_members_as_percent_of_their_mean_size": 43.8}}}, {"quantity": "the peak of the total cross section for ionisation by electrons, in Å²", "methods_and_checks": ["The binary-encounter-Bethe (BEB) model, on PySCF's Hartree–Fock orbitals with its threshold moved to DFT's ionisation energy, or on G₀W₀'s levels from ωB97X-D3(BJ). Both have core potentials beyond Ne. On 1 measured peak cross section of a transition metal's compound, BEB on Hartree–Fock's levels is off by 0.30 Å² (2.0%), but that is too few to judge."], "members": [{"member": "Co(SiH3)", "note": "Hartree–Fock settled in another electronic state than DFT's, so the sum on its levels is rougher than usual.", "BEB on Hartree–Fock's levels": 8.08, "BEB on G₀W₀'s levels": 9.18}, {"member": "Co(SiH3)(CO)", "BEB on Hartree–Fock's levels": 10.5, "BEB on G₀W₀'s levels": 11.8}, {"member": "Co(SiH3)(CO)2", "note": "The methods disagree on the spin of Co(SiH3)(CO)2: the singlet is lower in r²SCAN-D4 and B2GP-PLYP-D3(BJ), by up to 0.77 eV. The relaxed Co(SiH3)(CO)2 is taken as the triplet in every method.", "BEB on Hartree–Fock's levels": 12.3, "BEB on G₀W₀'s levels": 14.3}, {"member": "Co(SiH3)(CO)3", "note": "Co(SiH3)(CO)3 has 1 further Co–H contact at a bonding distance (1.79 Å).", "BEB on Hartree–Fock's levels": 14.2, "BEB on G₀W₀'s levels": 17.0}, {"member": "Co(SiH3)(CO)4", "BEB on Hartree–Fock's levels": 16.7, "BEB on G₀W₀'s levels": 19.2}], "agreement": {"BEB on G₀W₀'s levels against BEB on Hartree–Fock's levels": {"on_each_member's_sign": {"agree": 5, "disagree": 0}, "on_each_pair's_order": {"agree": 10, "disagree": 0}, "mean_difference": 1.94, "mean_absolute_difference_as_percent_of_the_mean_size": 15.7, "mean_absolute_difference_in_changes_between_members_as_percent_of_their_mean_size": 22.0}}}, {"quantity": "the mean static electronic polarisability, in Å³", "methods_and_checks": ["ωB97M-V without its VV10 term, in PySCF, with all electrons in x2c-TZVPPall and diffuse functions. The polarisability is the electronic part alone, from the dipole in small static fields. The check that follows covers only the members that are marked as within it. On 16 measured polarisabilities (of hydrides, halides, three metallocenes and OsO4), ωB97M-V is off by a mean of 0.31 Å³ (3.6%), which passes the limit of 6% that was set beforehand, as do its trends."], "members": [{"member": "Co(SiH3)", "ωB97M-V": 10.9}, {"member": "Co(SiH3)(CO)", "ωB97M-V": 11.9}, {"member": "Co(SiH3)(CO)2", "note": "The methods disagree on the spin of Co(SiH3)(CO)2: the singlet is lower in r²SCAN-D4 and B2GP-PLYP-D3(BJ), by up to 0.77 eV. The relaxed Co(SiH3)(CO)2 is taken as the triplet in every method.", "ωB97M-V": 14.3}, {"member": "Co(SiH3)(CO)3", "note": "Co(SiH3)(CO)3 has 1 further Co–H contact at a bonding distance (1.79 Å).", "ωB97M-V": 15.7}, {"member": "Co(SiH3)(CO)4", "ωB97M-V": 17.2}]}]}